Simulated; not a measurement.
{"material": "amorphous MgZnO₂ on Si", "family": "amorphous insulators on silicon, germanium and other cubic channels", "design": {"channel": "Si", "host": "Zn", "guest": "Mg", "share": 0.5, "nitrogen": 0}, "what": "one periodic stack of amorphous MgZnO₂ and Si(001), with two interfaces", "formula": "Mg38Zn38O92Si88", "method": "A stack is periodic, with two abrupt interfaces on Si(001), and has no native oxide, interlayer, hydrogen or fixed charge. The insulator has just enough extra anions to take the electrons of the faces' cut bonds. The insulator was melted and quenched between the faces by the learned potential PET-MAD, with every mass set to 25 u, under restraints that keep the channel whole, its back bonds free of anions, the anions apart and the film unpolarised. Then r²SCAN relaxed it for up to about eight steps at one k-point, with the channel's inner planes held, and lined up the two sides by the potentials at their atoms. The insulator's edges are medians over 6 cells of the glass alone, which PET-MAD quenched and r²SCAN relaxed. They are from PBE0 with 1/ε∞ of exact exchange, in one snapshot of PET-MAD's zero-point and 300 K vibrations. The channel's edges are HSE06's at r²SCAN's lattice, with the valence edge raised as spin–orbit coupling raises r²SCAN's. The code is our DFT code, but for the channel's lattice and spin–orbit shift and the glass's ε∞, which are VASP's.", "check_against_measurements": {"summary": "This method failed its check, against internal photoemission from one group on 12 channels and photoemission from seven groups on silicon. Between channels, a change in the insulator's conduction edge over the channel's valence edge was 0.68 eV off (root mean square), where 0.5 was allowed and predicting no change gives 0.70. A change of insulator was 0.69 eV off for electrons, against 0.64, and 0.87 for holes, against 0.92. Without silica, both were about twice as far off as predicting no change. Against internal photoemission, the conduction edges of insulators other than silica lay 0.5 eV too low on silicon, on average, and 0.5 eV too high on germanium. Barriers for holes were 0.7 eV too high on average, and Al₂O₃'s and HfO₂'s on silicon 0.9 to 2.3 eV too high. Nine of the alloy channels weren't compared, SiGe among them. The channel's gap, which the barrier for electrons subtracts, is unchecked, as are the density, the permittivity and the bonds.", "properties": {}}, "caveats": ["The potential feels no long-range field, and it sets where the ions near the interface end up, and so the interface's dipole. Melting eight pairs again in r²SCAN moved their mean barriers by up to 0.7 eV, and the standard errors leave that out.", "A stack has a gap if r²SCAN gives it over 0.3 eV at its one k-point. The others are averaged in, and the mean is unsound if they are the majority.", "By our own rule, a cell is partly crystallised if its cations' strongest Bragg peak is over half a perfect crystal's. Glassy ones have 0.15 to 0.4 of it, and some lie between.", "The hybrid's gaps of these glasses can miss those of real films by about 2 eV either way. Silica's is 9.9 eV against a measured 8.9 (Afanas'ev and Stesmans, 2000)."], "against_photoemission": "This very pair wasn't compared. In the check's MgO on Si, the insulator's conduction edge over the channel's valence edge is 0.80 eV below one group's measured value, and the barrier for holes is 0.31 eV above what follows from that group's gap of the insulator. This design may miss by another amount.", "this_stack": {"electron_barrier_ev": -0.398, "hole_barrier_ev": 3.309, "r2scan_gap_at_one_k_point_ev": 0.432}, "mean_of_all_stacks": {"electron_barrier_ev": -0.183, "hole_barrier_ev": 3.095, "percent_with_a_gap": 50.0}, "partly_crystallised": false, "strongest_bragg_peak_of_the_cations": 0.208, "mean_atom_of_the_channel_faces": {"bonds_to_insulator_anions": 2.062, "bonds_to_insulator_cations": 0.125, "bonds_along_the_face": 0.0, "share_with_under_four_bonds": 0.0}, "largest_force_left_ev_angstrom": 0.289, "quench_ps": 14.7, "structure_from_learned_potential": {"lattice_angstrom": [[10.88, 0.0, 0.0], [0.0, 10.88, 0.0], [0.0, 0.0, 33.04]], "sites_fractional": [["Si", 0.0127, 0.0317, 0.4172], ["Si", 0.2544, 0.2516, 0.4126], ["Si", 0.9822, 0.4694, 0.4088], ["Si", 0.2611, 0.7709, 0.4097], ["Si", 0.4896, 0.9639, 0.4167], ["Si", 0.7646, 0.2726, 0.4076], ["Si", 0.4714, 0.4806, 0.4119], ["Si", 0.7718, 0.7342, 0.4139], ["Si", 0.1282, 0.367, 0.3693], ["Si", 0.3825, 0.1173, 0.3753], ["Si", 0.115, 0.8824, 0.3734], ["Si", 0.3727, 0.6275, 0.3706], ["Si", 0.6217, 0.3836, 0.3704], ["Si", 0.8734, 0.1246, 0.3707], ["Si", 0.6382, 0.8676, 0.3743], ["Si", 0.8836, 0.6186, 0.3683], ["Si", 0.9991, 0.247, 0.3287], ["Si", 0.2506, 0.0007, 0.3316], ["Si", 0.0035, 0.7515, 0.3297], ["Si", 0.248, 0.501, 0.3295], ["Si", 0.5001, 0.2472, 0.3312], ["Si", 0.748, 0.9989, 0.3304], ["Si", 0.5052, 0.7512, 0.3308], ["Si", 0.7495, 0.5016, 0.3286], ["Si", 0.125, 0.125, 0.2881], ["Si", 0.375, 0.375, 0.2881], ["Si", 0.125, 0.625, 0.2881], ["Si", 0.375, 0.875, 0.2881], ["Si", 0.625, 0.125, 0.2881], ["Si", 0.875, 0.375, 0.2881], ["Si", 0.625, 0.625, 0.2881], ["Si", 0.875, 0.875, 0.2881], ["Si", 0.0, 0.0, 0.247], ["Si", 0.25, 0.25, 0.247], ["Si", 0.0, 0.5, 0.247], ["Si", 0.25, 0.75, 0.247], ["Si", 0.5, 0.0, 0.247], ["Si", 0.75, 0.25, 0.247], ["Si", 0.5, 0.5, 0.247], ["Si", 0.75, 0.75, 0.247], ["Si", 0.125, 0.375, 0.2058], ["Si", 0.375, 0.125, 0.2058], ["Si", 0.125, 0.875, 0.2058], ["Si", 0.375, 0.625, 0.2058], ["Si", 0.625, 0.375, 0.2058], ["Si", 0.875, 0.125, 0.2058], ["Si", 0.625, 0.875, 0.2058], ["Si", 0.875, 0.625, 0.2058], ["Si", 0.0, 0.25, 0.1646], ["Si", 0.25, 0.0, 0.1646], ["Si", 0.0, 0.75, 0.1646], ["Si", 0.25, 0.5, 0.1646], ["Si", 0.5, 0.25, 0.1646], ["Si", 0.75, 0.0, 0.1646], ["Si", 0.5, 0.75, 0.1646], ["Si", 0.75, 0.5, 0.1646], ["Si", 0.125, 0.125, 0.1235], ["Si", 0.375, 0.375, 0.1235], ["Si", 0.125, 0.625, 0.1235], ["Si", 0.375, 0.875, 0.1235], ["Si", 0.625, 0.125, 0.1235], ["Si", 0.875, 0.375, 0.1235], ["Si", 0.625, 0.625, 0.1235], ["Si", 0.875, 0.875, 0.1235], ["Si", 0.9978, 0.0021, 0.0808], ["Si", 0.2493, 0.2498, 0.0812], ["Si", 0.9984, 0.5016, 0.082], ["Si", 0.2541, 0.7465, 0.0819], ["Si", 0.4979, 0.0004, 0.0818], ["Si", 0.7555, 0.2439, 0.0821], ["Si", 0.502, 0.499, 0.0811], ["Si", 0.7482, 0.7507, 0.0809], ["Si", 0.1221, 0.3742, 0.0407], ["Si", 0.3699, 0.1216, 0.0393], ["Si", 0.1236, 0.8716, 0.0426], ["Si", 0.3827, 0.6251, 0.0381], ["Si", 0.6303, 0.3694, 0.0425], ["Si", 0.8778, 0.1253, 0.0362], ["Si", 0.6228, 0.8768, 0.0397], ["Si", 0.869, 0.6221, 0.0395], ["Si", 0.9845, 0.2753, 0.9948], ["Si", 0.261, 0.972, 0.9995], ["Si", 0.0163, 0.7312, 0.0013], ["Si", 0.2307, 0.5189, 0.0014], ["Si", 0.5201, 0.2302, 0.0022], ["Si", 0.7295, 0.0141, 0.9968], ["Si", 0.4823, 0.7753, 0.9955], ["Si", 0.7656, 0.4732, 0.9986], ["Mg", 0.9314, 0.122, 0.5284], ["Mg", 0.1237, 0.624, 0.9295], ["Zn", 0.6274, 0.3566, 0.5402], ["O", 0.9312, 0.1456, 0.7185], ["O", 0.372, 0.8756, 0.9889], ["Zn", 0.3338, 0.7966, 0.7162], ["Mg", 0.6145, 0.4032, 0.7055], ["Zn", 0.7248, 0.0953, 0.5706], ["O", 0.416, 0.7527, 0.513], ["O", 0.0335, 0.5468, 0.8853], ["O", 0.525, 0.7536, 0.948], ["O", 0.0777, 0.6384, 0.6296], ["O", 0.1513, 0.2412, 0.7591], ["Mg", 0.157, 0.9632, 0.6876], ["Mg", 0.3758, 0.3925, 0.9262], ["O", 0.1795, 0.4332, 0.6899], ["Mg", 0.3367, 0.6168, 0.485], ["Mg", 0.2925, 0.1094, 0.7653], ["Zn", 0.6937, 0.4978, 0.7862], ["Mg", 0.8671, 0.6782, 0.7609], ["Mg", 0.4831, 0.8948, 0.8093], ["O", 0.1528, 0.7567, 0.7111], ["O", 0.2097, 0.7213, 0.4551], ["Zn", 0.6242, 0.6198, 0.9208], ["O", 0.3684, 0.6096, 0.7135], ["O", 0.8727, 0.3727, 0.4249], ["Mg", 0.5492, 0.414, 0.6185], ["O", 0.3698, 0.8676, 0.4274], ["O", 0.6826, 0.2283, 0.8806], ["O", 0.1742, 0.4424, 0.8283], ["Zn", 0.5402, 0.2702, 0.7823], ["O", 0.5551, 0.8182, 0.5906], ["O", 0.8788, 0.7825, 0.4464], ["Zn", 0.9154, 0.4779, 0.7085], ["Mg", 0.397, 0.6635, 0.8725], ["O", 0.2022, 0.3888, 0.6021], ["Zn", 0.8571, 0.2144, 0.6635], ["O", 0.0098, 0.2646, 0.501], ["O", 0.4839, 0.5066, 0.893], ["Zn", 0.5184, 0.8846, 0.9071], ["Zn", 0.4916, 0.6684, 0.5754], ["O", 0.5072, 0.0518, 0.6586], ["O", 0.5129, 0.7882, 0.8579], ["O", 0.6339, 0.5186, 0.6575], ["Zn", 0.6328, 0.0873, 0.8476], ["Zn", 0.5911, 0.169, 0.9258], ["Mg", 0.1602, 0.6263, 0.841], ["O", 0.1894, 0.0454, 0.8754], ["O", 0.5852, 0.2576, 0.5923], ["Mg", 0.6222, 0.1346, 0.4904], ["O", 0.8707, 0.7021, 0.8209], ["Zn", 0.0039, 0.7406, 0.6737], ["O", 0.3559, 0.6154, 0.6204], ["O", 0.0488, 0.1117, 0.5755], ["O", 0.8674, 0.6487, 0.6957], ["Zn", 0.3366, 0.0542, 0.638], ["O", 0.7785, 0.419, 0.74], ["Mg", 0.8554, 0.8349, 0.923], ["Mg", 0.1807, 0.5809, 0.7242], ["Mg", 0.13, 0.134, 0.4791], ["O", 0.1708, 0.9893, 0.7464], ["Mg", 0.0996, 0.2654, 0.7003], ["O", 0.9624, 0.3532, 0.6666], ["O", 0.13, 0.1289, 0.4188], ["O", 0.0403, 0.5142, 0.4524], ["Zn", 0.5809, 0.0871, 0.7145], ["O", 0.9945, 0.7637, 0.9538], ["Zn", 0.1655, 0.2281, 0.591], ["O", 0.2587, 0.4934, 0.9539], ["O", 0.7628, 0.9518, 0.9546], ["Mg", 0.5535, 0.8731, 0.5138], ["O", 0.5004, 0.2588, 0.5118], ["Mg", 0.8376, 0.3269, 0.4879], ["O", 0.1316, 0.7923, 0.8143], ["Mg", 0.7902, 0.994, 0.782], ["O", 0.6851, 0.2336, 0.6919], ["Mg", 0.8106, 0.282, 0.8417], ["Zn", 0.3042, 0.8702, 0.4896], ["O", 0.2264, 0.0088, 0.5058], ["O", 0.2655, 0.2848, 0.8946], ["O", 0.4597, 0.2854, 0.8348], ["O", 0.2305, 0.7277, 0.8934], ["O", 0.9768, 0.0183, 0.4659], ["Zn", 0.6309, 0.1638, 0.6391], ["Mg", 0.8654, 0.5829, 0.8662], ["O", 0.5031, 0.4954, 0.5661], ["O", 0.8024, 0.0908, 0.6249], ["Zn", 0.0052, 0.0861, 0.8634], ["O", 0.356, 0.6021, 0.8181], ["Zn", 0.0279, 0.6847, 0.4687], ["Mg", 0.0978, 0.3727, 0.8772], ["O", 0.1206, 0.8571, 0.5912], ["O", 0.6951, 0.7524, 0.5181], ["O", 0.7413, 0.4739, 0.5134], ["Mg", 0.1243, 0.3956, 0.4892], ["O", 0.5427, 0.9884, 0.4621], ["O", 0.823, 0.6923, 0.5966], ["Zn", 0.8147, 0.6107, 0.541], ["O", 0.6926, 0.5177, 0.9601], ["Zn", 0.7487, 0.6561, 0.6511], ["Zn", 0.9621, 0.8457, 0.8335], ["Mg", 0.3494, 0.427, 0.8308], ["Zn", 0.2233, 0.9293, 0.8313], ["O", 0.7534, 0.7085, 0.8928], ["O", 0.4771, 0.2801, 0.9578], ["O", 0.704, 0.9735, 0.7284], ["O", 0.9484, 0.0239, 0.8098], ["O", 0.1235, 0.6249, 0.9928], ["O", 0.4554, 0.3602, 0.6671], ["O", 0.9777, 0.256, 0.8567], ["Mg", 0.3563, 0.1463, 0.8624], ["O", 0.6241, 0.1248, 0.9845], ["Mg", 0.4658, 0.1524, 0.5589], ["O", 0.6651, 0.6757, 0.7748], ["Mg", 0.6297, 0.6, 0.4858], ["Mg", 0.5093, 0.8766, 0.6435], ["O", 0.477, 0.5205, 0.4613], ["O", 0.499, 0.0522, 0.8923], ["Zn", 0.2291, 0.7496, 0.6252], ["O", 0.2193, 0.1422, 0.6748], ["Mg", 0.3166, 0.4853, 0.5711], ["O", 0.3173, 0.8786, 0.6595], ["Mg", 0.6928, 0.7582, 0.8358], ["Zn", 0.1882, 0.9883, 0.5609], ["Zn", 0.1451, 0.886, 0.9102], ["O", 0.6625, 0.9387, 0.8187], ["Mg", 0.6281, 0.8076, 0.7339], ["Mg", 0.1793, 0.1556, 0.9261], ["O", 0.3741, 0.366, 0.4158], ["O", 0.7685, 0.2069, 0.5279], ["O", 0.445, 0.1714, 0.7407], ["Zn", 0.8705, 0.9649, 0.7039], ["O", 0.4579, 0.8151, 0.7564], ["O", 0.266, 0.4797, 0.5142], ["Zn", 0.7955, 0.2422, 0.7439], ["Zn", 0.0814, 0.8366, 0.7596], ["Mg", 0.0043, 0.722, 0.5819], ["O", 0.715, 0.1926, 0.794], ["O", 0.5355, 0.4403, 0.7614], ["Zn", 0.3239, 0.4787, 0.6622], ["Zn", 0.5921, 0.3864, 0.8665], ["Zn", 0.3863, 0.3583, 0.485], ["O", 0.7143, 0.2283, 0.4506], ["O", 0.7454, 0.4544, 0.8411], ["O", 0.9053, 0.8547, 0.7508], ["O", 0.606, 0.7662, 0.6765], ["Zn", 0.0938, 0.3938, 0.7814], ["O", 0.9918, 0.9227, 0.6636], ["O", 0.2391, 0.2712, 0.4634], ["O", 0.975, 0.9195, 0.8874], ["O", 0.8754, 0.3767, 0.9858], ["Mg", 0.0822, 0.4611, 0.6389], ["Mg", 0.4634, 0.6186, 0.7696], ["Zn", 0.0373, 0.1024, 0.7675], ["O", 0.0504, 0.2376, 0.9538], ["Zn", 0.368, 0.232, 0.691], ["Zn", 0.4967, 0.6283, 0.6726], ["O", 0.3108, 0.1118, 0.5848], ["O", 0.9671, 0.6973, 0.5237], ["O", 0.5857, 0.0278, 0.5417], ["O", 0.0268, 0.536, 0.7539], ["Mg", 0.9591, 0.9879, 0.6075], ["O", 0.8567, 0.9488, 0.553], ["Mg", 0.7251, 0.828, 0.5732], ["O", 0.6699, 0.6475, 0.433], ["O", 0.3594, 0.0275, 0.8138], ["O", 0.2003, 0.0032, 0.9561], ["Zn", 0.8657, 0.8517, 0.5016]]}, "structure_after_r2scan": {"lattice_angstrom": [[10.88, 0.0, 0.0], [0.0, 10.88, 0.0], [0.0, 0.0, 33.04]], "sites_fractional": [["Si", 0.0169, 0.0278, 0.4135], ["Si", 0.2509, 0.2493, 0.4128], ["Si", 0.9807, 0.4702, 0.4086], ["Si", 0.2577, 0.7716, 0.4093], ["Si", 0.4827, 0.9638, 0.4148], ["Si", 0.765, 0.2708, 0.4087], ["Si", 0.4681, 0.4795, 0.4116], ["Si", 0.7679, 0.7359, 0.4145], ["Si", 0.1269, 0.3676, 0.3698], ["Si", 0.38, 0.1181, 0.3747], ["Si", 0.1158, 0.8799, 0.3713], ["Si", 0.3706, 0.627, 0.3709], ["Si", 0.6215, 0.3823, 0.3716], ["Si", 0.872, 0.1245, 0.3707], ["Si", 0.6357, 0.8684, 0.3746], ["Si", 0.8809, 0.6199, 0.369], ["Si", 0.9986, 0.2473, 0.3287], ["Si", 0.2511, 0.0007, 0.3306], ["Si", 0.0013, 0.7493, 0.329], ["Si", 0.2472, 0.5002, 0.3294], ["Si", 0.5, 0.2475, 0.3311], ["Si", 0.7469, 0.9983, 0.3302], ["Si", 0.5045, 0.7506, 0.3308], ["Si", 0.7488, 0.5003, 0.3289], ["Si", 0.125, 0.125, 0.2881], ["Si", 0.375, 0.375, 0.2881], ["Si", 0.125, 0.625, 0.2881], ["Si", 0.375, 0.875, 0.2881], ["Si", 0.625, 0.125, 0.2881], ["Si", 0.875, 0.375, 0.2881], ["Si", 0.625, 0.625, 0.2881], ["Si", 0.875, 0.875, 0.2881], ["Si", 0.0, 0.0, 0.247], ["Si", 0.25, 0.25, 0.247], ["Si", 0.0, 0.5, 0.247], ["Si", 0.25, 0.75, 0.247], ["Si", 0.5, 0.0, 0.247], ["Si", 0.75, 0.25, 0.247], ["Si", 0.5, 0.5, 0.247], ["Si", 0.75, 0.75, 0.247], ["Si", 0.125, 0.375, 0.2058], ["Si", 0.375, 0.125, 0.2058], ["Si", 0.125, 0.875, 0.2058], ["Si", 0.375, 0.625, 0.2058], ["Si", 0.625, 0.375, 0.2058], ["Si", 0.875, 0.125, 0.2058], ["Si", 0.625, 0.875, 0.2058], ["Si", 0.875, 0.625, 0.2058], ["Si", 0.0, 0.25, 0.1646], ["Si", 0.25, 0.0, 0.1646], ["Si", 0.0, 0.75, 0.1646], ["Si", 0.25, 0.5, 0.1646], ["Si", 0.5, 0.25, 0.1646], ["Si", 0.75, 0.0, 0.1646], ["Si", 0.5, 0.75, 0.1646], ["Si", 0.75, 0.5, 0.1646], ["Si", 0.125, 0.125, 0.1235], ["Si", 0.375, 0.375, 0.1235], ["Si", 0.125, 0.625, 0.1235], ["Si", 0.375, 0.875, 0.1235], ["Si", 0.625, 0.125, 0.1235], ["Si", 0.875, 0.375, 0.1235], ["Si", 0.625, 0.625, 0.1235], ["Si", 0.875, 0.875, 0.1235], ["Si", 0.9969, 0.0033, 0.0813], ["Si", 0.2474, 0.252, 0.0811], ["Si", 0.9983, 0.5027, 0.0813], ["Si", 0.2535, 0.7467, 0.0823], ["Si", 0.4961, 0.0028, 0.0822], ["Si", 0.7541, 0.2452, 0.0823], ["Si", 0.5005, 0.5007, 0.0815], ["Si", 0.748, 0.7515, 0.0812], ["Si", 0.1219, 0.3754, 0.0392], ["Si", 0.3692, 0.1257, 0.0392], ["Si", 0.1239, 0.8735, 0.0436], ["Si", 0.3809, 0.6258, 0.0379], ["Si", 0.6284, 0.3727, 0.0431], ["Si", 0.877, 0.1265, 0.0365], ["Si", 0.622, 0.8795, 0.0408], ["Si", 0.8689, 0.6261, 0.0386], ["Si", 0.9799, 0.2764, 0.995], ["Si", 0.2607, 0.9745, 0.0011], ["Si", 0.0191, 0.7362, 0.0014], ["Si", 0.2296, 0.5218, 0.0001], ["Si", 0.5191, 0.2358, 0.0024], ["Si", 0.7262, 0.0178, 0.9982], ["Si", 0.4799, 0.7807, 0.9979], ["Si", 0.7638, 0.4747, 0.9995], ["Mg", 0.9462, 0.1919, 0.5494], ["Mg", 0.1288, 0.6338, 0.9282], ["Zn", 0.6314, 0.3612, 0.5416], ["O", 0.9319, 0.1622, 0.7195], ["O", 0.3703, 0.879, 0.9881], ["Zn", 0.3134, 0.802, 0.7185], ["Mg", 0.6103, 0.4059, 0.703], ["Zn", 0.7326, 0.0874, 0.5655], ["O", 0.4045, 0.7589, 0.5137], ["O", 0.0422, 0.5571, 0.8826], ["O", 0.5287, 0.7607, 0.9503], ["O", 0.0762, 0.6446, 0.6318], ["O", 0.1646, 0.2246, 0.7615], ["Mg", 0.1537, 0.9882, 0.6825], ["Mg", 0.3749, 0.394, 0.9244], ["O", 0.2048, 0.4221, 0.6896], ["Mg", 0.3342, 0.6215, 0.4836], ["Mg", 0.2997, 0.0977, 0.7646], ["Zn", 0.6814, 0.5125, 0.7888], ["Mg", 0.8341, 0.7127, 0.76], ["Mg", 0.4802, 0.8984, 0.8122], ["O", 0.1435, 0.7245, 0.7189], ["O", 0.2037, 0.7258, 0.4549], ["Zn", 0.664, 0.6599, 0.9322], ["O", 0.3726, 0.6185, 0.7159], ["O", 0.8726, 0.3722, 0.4252], ["Mg", 0.5501, 0.4215, 0.6189], ["O", 0.3637, 0.87, 0.427], ["O", 0.6946, 0.2385, 0.8818], ["O", 0.2025, 0.4485, 0.8282], ["Zn", 0.5367, 0.2744, 0.7826], ["O", 0.5539, 0.8263, 0.5909], ["O", 0.872, 0.7828, 0.4482], ["Zn", 0.902, 0.4889, 0.7131], ["Mg", 0.4029, 0.6709, 0.875], ["O", 0.2129, 0.4005, 0.6053], ["Zn", 0.8631, 0.2263, 0.6618], ["O", 0.0109, 0.2725, 0.5031], ["O", 0.4633, 0.4957, 0.8835], ["Zn", 0.5191, 0.8975, 0.9104], ["Zn", 0.4941, 0.6773, 0.5718], ["O", 0.5229, 0.0456, 0.6583], ["O", 0.5205, 0.7969, 0.8621], ["O", 0.6375, 0.5271, 0.6577], ["Zn", 0.6118, 0.1127, 0.8469], ["Zn", 0.6005, 0.1766, 0.9268], ["Mg", 0.1744, 0.6348, 0.8396], ["O", 0.1886, 0.0524, 0.8767], ["O", 0.5782, 0.2635, 0.5937], ["Mg", 0.6061, 0.1367, 0.4867], ["O", 0.8615, 0.718, 0.8194], ["Zn", 0.0093, 0.7421, 0.6778], ["O", 0.3481, 0.6308, 0.6148], ["O", 0.0588, 0.1292, 0.5886], ["O", 0.8647, 0.6596, 0.7005], ["Zn", 0.3563, 0.0685, 0.6437], ["O", 0.7547, 0.4326, 0.7409], ["Mg", 0.8656, 0.8576, 0.9239], ["Mg", 0.1923, 0.5537, 0.7302], ["Mg", 0.1166, 0.133, 0.4797], ["O", 0.1772, 0.98, 0.741], ["Mg", 0.0791, 0.3013, 0.7124], ["O", 0.9585, 0.3708, 0.6684], ["O", 0.1295, 0.1288, 0.4188], ["O", 0.0385, 0.5157, 0.4524], ["Zn", 0.5765, 0.1046, 0.7126], ["O", 0.0003, 0.7769, 0.9539], ["Zn", 0.1913, 0.2284, 0.6105], ["O", 0.2597, 0.4996, 0.9522], ["O", 0.756, 0.9574, 0.955], ["Mg", 0.5479, 0.8738, 0.5116], ["O", 0.501, 0.2642, 0.5119], ["Mg", 0.8364, 0.3296, 0.4883], ["O", 0.1232, 0.7999, 0.8153], ["Mg", 0.7816, 0.0204, 0.7839], ["O", 0.6876, 0.2433, 0.6894], ["Mg", 0.8156, 0.2941, 0.8401], ["Zn", 0.2867, 0.8723, 0.4914], ["O", 0.2134, 0.0126, 0.5091], ["O", 0.2608, 0.2828, 0.8975], ["O", 0.4727, 0.2703, 0.837], ["O", 0.2348, 0.7426, 0.8938], ["O", 0.9827, 0.006, 0.4619], ["Zn", 0.6392, 0.1627, 0.6362], ["Mg", 0.8726, 0.5962, 0.8644], ["O", 0.504, 0.5006, 0.5663], ["O", 0.81, 0.1033, 0.6229], ["Zn", 0.0179, 0.1025, 0.8595], ["O", 0.354, 0.6349, 0.8185], ["Zn", 0.0188, 0.6861, 0.4676], ["Mg", 0.1163, 0.3854, 0.8772], ["O", 0.1134, 0.868, 0.5929], ["O", 0.6732, 0.7396, 0.521], ["O", 0.7443, 0.4785, 0.5122], ["Mg", 0.1267, 0.3986, 0.488], ["O", 0.5351, 0.9904, 0.4602], ["O", 0.8236, 0.6993, 0.5979], ["Zn", 0.8132, 0.6246, 0.5367], ["O", 0.6906, 0.5172, 0.9598], ["Zn", 0.752, 0.6661, 0.652], ["Zn", 0.9575, 0.8605, 0.8332], ["Mg", 0.3836, 0.4489, 0.8264], ["Zn", 0.2238, 0.9258, 0.8355], ["O", 0.7711, 0.7275, 0.8942], ["O", 0.4808, 0.2882, 0.9577], ["O", 0.7003, 0.9916, 0.7296], ["O", 0.9465, 0.0385, 0.8096], ["O", 0.1216, 0.6272, 0.9912], ["O", 0.454, 0.3773, 0.6683], ["O", 0.9951, 0.2791, 0.8463], ["Mg", 0.3518, 0.1517, 0.8641], ["O", 0.6238, 0.1303, 0.9855], ["Mg", 0.4699, 0.1572, 0.5594], ["O", 0.6516, 0.6937, 0.7737], ["Mg", 0.6272, 0.5958, 0.4852], ["Mg", 0.5036, 0.8722, 0.6437], ["O", 0.4736, 0.521, 0.4609], ["O", 0.4976, 0.0629, 0.8952], ["Zn", 0.2254, 0.7603, 0.6247], ["O", 0.2193, 0.1592, 0.67], ["Mg", 0.3174, 0.4936, 0.5689], ["O", 0.3092, 0.8858, 0.662], ["Mg", 0.6934, 0.7798, 0.8398], ["Zn", 0.1895, 0.0052, 0.5657], ["Zn", 0.1417, 0.8947, 0.9126], ["O", 0.6552, 0.9572, 0.82], ["Mg", 0.6112, 0.8333, 0.7336], ["Mg", 0.1756, 0.1585, 0.9288], ["O", 0.3739, 0.3624, 0.4169], ["O", 0.7782, 0.2345, 0.537], ["O", 0.44, 0.1879, 0.739], ["Zn", 0.8647, 0.9768, 0.7044], ["O", 0.4456, 0.8364, 0.7566], ["O", 0.2651, 0.4837, 0.513], ["Zn", 0.7928, 0.2572, 0.7424], ["Zn", 0.0785, 0.8359, 0.7595], ["Mg", 0.0007, 0.7284, 0.5833], ["O", 0.7178, 0.2063, 0.7933], ["O", 0.5126, 0.4543, 0.7746], ["Zn", 0.3243, 0.4947, 0.6532], ["Zn", 0.6005, 0.393, 0.8698], ["Zn", 0.384, 0.3593, 0.4844], ["O", 0.7199, 0.2249, 0.4529], ["O", 0.7498, 0.4672, 0.8417], ["O", 0.904, 0.8752, 0.7519], ["O", 0.6073, 0.7728, 0.6782], ["Zn", 0.0923, 0.3532, 0.7964], ["O", 0.9882, 0.9255, 0.6659], ["O", 0.2351, 0.2683, 0.4636], ["O", 0.9764, 0.9369, 0.8864], ["O", 0.8716, 0.3783, 0.9856], ["Mg", 0.0849, 0.4673, 0.6412], ["Mg", 0.46, 0.6436, 0.7709], ["Zn", 0.0424, 0.0913, 0.7643], ["O", 0.0385, 0.2373, 0.9526], ["Zn", 0.3361, 0.2788, 0.6976], ["Zn", 0.5069, 0.6288, 0.6798], ["O", 0.3222, 0.1117, 0.5886], ["O", 0.9686, 0.7122, 0.5239], ["O", 0.5887, 0.033, 0.5379], ["O", 0.0416, 0.4581, 0.7499], ["Mg", 0.9604, 0.9881, 0.6089], ["O", 0.8573, 0.9498, 0.5549], ["Mg", 0.7225, 0.8266, 0.5717], ["O", 0.6639, 0.6494, 0.4328], ["O", 0.3552, 0.0269, 0.8162], ["O", 0.1962, 0.0071, 0.9582], ["Zn", 0.9023, 0.8854, 0.4998]]}, "definitions": "The barrier for holes is the channel's valence edge less the insulator's, and that for electrons is the insulator's conduction edge less the channel's. By our own rule, the glass's valence edge passes over one filled level for every 20 anions, which in oxides usually puts it 0.2 to 0.7 eV under the highest, and with nitrogen can put it further. Its conduction edge passes over up to as many empty levels that are spread over fewer than ten atoms.", "run_times": ["r²SCAN and HSE06 on the channel's crystal in our DFT code (8 atoms): 26 s on 16 vCPUs (Intel Xeon).", "melt, quench and vibrations of the glass with PET-MAD, 6 runs (136 atoms): 1,378 to 4,436 s each on 4 vCPUs (AMD EPYC, Intel Xeon).", "r²SCAN relaxation of the glass in our DFT code, 6 runs (136 atoms): 295 to 636 s each on 16 vCPUs (AMD EPYC, Intel Xeon).", "levels of the glass in our DFT code, once with HSE06 and twice with dielectric-dependent PBE0, 6 runs (136 atoms): 418 to 1,185 s each on 16 vCPUs (AMD EPYC, Intel Xeon).", "melt and quench of the insulator on the channel with PET-MAD, 10 runs (256 atoms): 845 to 4,415 s each on 16 vCPUs (AMD EPYC, Intel Xeon).", "r²SCAN relaxation of the stack in our DFT code, 10 runs (256 atoms): 125 to 517 s each on 16 vCPUs (AMD EPYC, Intel Xeon)."]}